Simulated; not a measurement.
{"title": "On GaN(0001), with three Cl for every four top Ga atoms, one Ga atom takes 1 CH₃COO in exchange for the surface's halide", "sort": "ligand exchange", "process": "A model of a step in thermal atomic layer etching. Materials and reagents are varied systematically, so this pair needn't be a known or workable etch.", "surface": "GaN(0001), with three Cl for every four top Ga atoms. The reacting atom is one of the top Ga atoms, chosen for its bonds to Cl. It starts with 3 N and 2 Cl as neighbours, of which no Cl is terminal.", "notation": "Each energy is that of its equation's right side less the left, so it's negative where energy is released. What isn't in square brackets is a gas.", "series": [{"series": "On chlorides, heavier halides and chlorinated surfaces, a metal atom takes 1 CH₃COO in exchange for the surface's halide", "what_changes": "the surface", "here": "GaN(0001), with three Cl for every four top Ga atoms"}, {"series": "On GaN(0001), with three Cl for every four top Ga atoms, one Ga atom takes 1 of an anionic ligand in exchange for the surface's halide", "what_changes": "the ligand", "here": "CH₃COO"}, {"series": "On GaN(0001), with three Cl for every four top Ga atoms, one Ga atom takes one CH₃COO after another", "what_changes": "their number", "here": 1}], "method": {"slab": "The slab was cut from the bulk crystal, with 4 bilayers, and H on three in four of the back's N atoms, which fills its bands. The lowest 2 bilayers and those H are held. For this record DFT relaxed all but the 57 held atoms of the slab's 114 (Ga₄₈N₄₈H₉Cl₉), in a periodic cell of 11.01 by 11.01 Å at 120° (1.05 nm²) that is 32.5 Å high.", "dft": "Plane-wave PAW DFT in our DFT code, with a cutoff of 570 eV (around which the plane waves fade out), a 2×2 mesh of k-points shifted from Γ by 0.5 and 0.5 of a step, Gaussian smearing of 0.02 eV and a dipole correction. Each gas is one molecule in a box, at the same cutoff. Structures were converged on r²SCAN+rVV10's own forces, to 0.03 eV/Å unless a doubt says otherwise, by our optimiser, in which a learned potential only chooses the next point. Each energy is then a single point with a search for lower electronic states, magnetic ones included. The values in HSE06-D3(BJ), rev-vdW-DF2, RPBE and ωB97M-V are such single points on r²SCAN+rVV10's structures, and not those methods' own minima or saddles. RPBE has no dispersion term, so can put a state that dispersion binds, as it does a large adsorbed molecule, far too high.", "search": "Each changed surface was searched with the potential PET-MAD-S 1.6, learned from r²SCAN without spin, with D3(BJ) added, in 144 relaxations from random starts, short hot dynamics, ligands placed anew and hops of anions. Only forms in which every ligand is whole and bonded to the reacting atom, and no other metal atom has moved by over 1.6 Å, were counted. Molecules' shapes and spins were searched with the learned potential OrbMol-v2. DFT relaxed the lowest one or few of each, and its own lowest is given. A lower form may exist."}, "known_errors": ["This sort missed our check against the temperatures at which chlorosilanes and TiCl₄ begin to etch fluoride powders, which tests only an order. Over 17 cases, the energy of an atom's whole removal from one flat face in r²SCAN+rVV10 put 28 of 38 like pairs (74%) in the measured order, where the mark was 75% and chance gives 50%. Those cases rest on seven slabs, and no other ligand or sort of surface was tested.", "A search with twice the effort and another seed led DFT to a form of one of the changed surfaces over 0.1 eV lower in 11 of 46 repeated cases (by up to 1.33 eV). Those repeats were made without any deeper search. On halides, slabs with 1.5 to 2.1 times the atoms changed 12 cases' energies by 0.076 eV on average (2.1% of their mean size), and by at most 0.22. VASP, on the same structures and where it found the same total moments, changed 26 cases' energies by 0.035 eV on average (1.3% of their mean size), and by at most 0.18. A finer k-mesh changed 24 cases' energies by 0.007 eV on average (0.2% of their mean size), and by at most 0.08.", "With two or more ligands on the atom, one search alone can miss a far lower form. ", "Molecules and crystals passed our check of the changes between like cases, against measured or tabulated enthalpies, which include the vibrations that these energies lack. r²SCAN+rVV10's mean errors, with their shares of the enthalpies' mean size, were 0.17 eV (5%) for 19 sublimations of halides, 0.10 eV (9%) for 13 gaseous dimers and adducts, 0.31 eV (33%) for 9 gas reactions that each exchange two to four F for Cl (half of it from InF₃ alone) and 0.33 eV (35%) for 4 reactions that form gaseous acetylacetonates. In the first two groups its values mostly lie above the enthalpies. On r²SCAN+rVV10's structures the four shares were 4, 8, 50 and 52% in HSE06-D3(BJ); 11, 10, 39 and 46% in rev-vdW-DF2; 43, 42, 41 and 53% in RPBE; 4, 5, 35 and 24% in ωB97M-V.", "Energies are electronic ones, extrapolated to no smearing, with no zero-point, thermal or entropy terms and no spin–orbit coupling. They hold for this slab and coverage, and the slab's size wasn't varied for this case.", "These are differences between minima. No barrier was calculated, nor any decomposition of the ligands, and each gas is the one written molecule, though some would condense or form larger ones."], "doubts": ["The slab is undoped, so the field of the crystal's spontaneous polarisation isn't screened by carriers."], "values": [{"quantity": "energy to take up the last ligand from its acid", "definition": "[the starting surface] + CH₃COOH → [the surface with 1 CH₃COO on its Ga atom and 1 Cl fewer] + HCl", "eV": {"r²SCAN+rVV10": -0.87, "HSE06-D3(BJ)": -0.73, "rev-vdW-DF2": -0.63, "RPBE": -0.12, "ωB97M-V": -0.94}, "agreement": "The 4 methods with dispersion agree on the sign, and span 0.31 eV, or 36% of r²SCAN+rVV10's value. RPBE, without dispersion, has the same sign as r²SCAN+rVV10."}], "notes": ["With 1 CH₃COO, 1 of the surface's own Cl has gone to a new site, and that state's energy includes this, on which the methods can differ much."], "states": {"about": "All of these are r²SCAN+rVV10's, unless a key names another method. An atom's number is its place in the cell, and a bonded neighbour is any atom within about 1.3 times the sum of the covalent radii. A slab's gap and edges are those of the whole thin slab at its k-points, surface states and underside included, so they aren't the material's own. Those points omit Γ, so they can overstate even the slab's gap, and serve only to compare states. The dipole is the whole cell's, and is positive where its positive end is on top. Numbers differ from state to state. Positions are those of the reacting atom, its ligands and their bonded neighbours, or of the atoms around a vacancy, with the vacuum along +z.", "each": [{"state": "the starting surface", "formula": "Ga₄₈N₄₈H₉Cl₉", "bonded_neighbours_Å": {"Ga90": "N74 1.95, N78 1.97, N81 1.98, Cl111 2.58, Cl107 2.64"}, "bonds_that_tie_it_to_the_surface_Å": {"Ga90": [1.95, 1.97, 1.98, 2.58, 2.64]}, "bader_charges_e": {"Ga90": 1.68}, "gap_eV": {"r²SCAN+rVV10": 3.03, "HSE06-D3(BJ)": 3.75}, "band_edges_from_the_vacuum_eV": {"r²SCAN+rVV10": {"highest_filled": -7.92, "lowest_empty": -4.89}, "HSE06-D3(BJ)": {"highest_filled": -8.5, "lowest_empty": -4.75}}, "dipole_e_Å": -2.03, "positions_Å": "N74 3.71 -0.10 14.73; N78 3.63 3.10 14.79; N81 6.39 1.68 14.70; Ga90 4.57 1.50 15.44; Cl107 2.76 0.96 17.29; Cl111 6.00 0.35 17.26"}, {"state": "the surface with 1 CH₃COO on its Ga atom and 1 Cl fewer", "formula": "Ga₄₈C₂H₁₂N₄₈O₂Cl₈", "other_starts_relaxed_by_dft_lie_higher_by_eV": [0.0, 0.07, 0.07], "bonded_neighbours_Å": {"Ga90": "O117 1.88, N81 1.92, N74 1.93, N78 1.93"}, "bonds_that_tie_it_to_the_surface_Å": {"Ga90": [1.92, 1.93, 1.93]}, "ligands'_bonds_to_metal_atoms_Å": ["CH₃COO: O114–Ga91 1.91, O117–Ga90 1.88"], "rise_from_its_starting_place_Å": -0.16, "bader_charges_e": {"Ga90": 1.75, "O114": -1.27, "O117": -1.27, "sum over the ligands": -0.65}, "gap_eV": {"r²SCAN+rVV10": 2.61, "HSE06-D3(BJ)": 3.35}, "band_edges_from_the_vacuum_eV": {"r²SCAN+rVV10": {"highest_filled": -7.12, "lowest_empty": -4.51}, "HSE06-D3(BJ)": {"highest_filled": -7.73, "lowest_empty": -4.38}}, "dipole_e_Å": -1.82, "positions_Å": "N74 3.73 0.06 14.64; N78 3.62 3.21 14.69; N81 6.44 1.61 14.72; Ga90 4.60 1.66 15.28; Ga91 4.60 4.73 15.41; O114 4.54 4.13 17.22; C115 4.49 2.99 17.76; C116 4.42 2.95 19.25; O117 4.53 1.88 17.14; H118 5.45 2.98 19.61; H119 3.89 3.82 19.62; H120 3.96 2.02 19.57"}, {"state": "CH₃COOH", "formula": "C₂H₄O₂", "bonded_neighbours_Å": {"H1": "O2 0.97"}, "bader_charges_e": {"H1": 0.59, "O5": -1.23}}, {"state": "HCl", "formula": "HCl", "bonded_neighbours_Å": {"H1": "Cl2 1.28"}, "bader_charges_e": {"H1": 0.29, "Cl2": -0.29}}]}, "run_times": ["r²SCAN+rVV10 relaxation in our DFT code, with the learned potential PET-MAD choosing the steps, 5 runs (114 to 120 atoms): 104 to 144 s each on 16 vCPUs (AMD EPYC).", "r²SCAN+rVV10 single point in our DFT code, with a search for lower electronic states, 5 runs (114 to 120 atoms): 192 to 346 s each on 16 vCPUs (AMD EPYC, Intel Xeon 6975P-C).", "search for low forms with the learned potential PET-MAD and D3(BJ), 2 runs (114 to 120 atoms): 1,243 to 3,644 s each on 16 vCPUs (AMD EPYC, Intel Xeon).", "rev-vdW-DF2 single point in our DFT code, with a search for lower electronic states, 2 runs (114 to 120 atoms): 173 to 235 s each on 16 vCPUs (Intel Xeon, Intel Xeon 6975P-C).", "RPBE single point in our DFT code, with a search for lower electronic states, 2 runs (114 to 120 atoms): 128 to 167 s each on 16 vCPUs (AMD EPYC, Intel Xeon 6975P-C).", "HSE06-D3(BJ) single point in our DFT code, with a search for lower electronic states, 2 runs (114 to 120 atoms): 27 to 33 s each on one H100.", "ωB97M-V single point in our DFT code, with a search for lower electronic states, 2 runs (114 to 120 atoms): 75 to 77 s each on one H100.", "search for a molecule's low forms with the learned potential OrbMol-v2, 2 runs (2 to 8 atoms): 9 to 14 s each on 8 vCPUs (AMD EPYC, Intel Xeon).", "r²SCAN+rVV10 relaxation of a molecule in our DFT code, with the learned potential OrbMol-v2 choosing the steps, 2 runs (2 to 8 atoms): 13 to 18 s each on 16 vCPUs (AMD EPYC).", "r²SCAN+rVV10 single point of a molecule in our DFT code, with a search for lower electronic states, 2 runs (2 to 8 atoms): 37 to 40 s each on 8 vCPUs (AMD EPYC).", "rev-vdW-DF2 single point of a molecule in our DFT code, with a search for lower electronic states, 2 runs (2 to 8 atoms): 21 to 25 s each on 8 vCPUs (AMD EPYC).", "RPBE single point of a molecule in our DFT code, with a search for lower electronic states, 2 runs (2 to 8 atoms): 9 to 12 s each on 8 vCPUs (AMD EPYC).", "HSE06-D3(BJ) single point of a molecule in our DFT code, with a search for lower electronic states, 2 runs (2 to 8 atoms): 17 to 28 s each on 8 vCPUs (AMD EPYC).", "ωB97M-V single point of a molecule in our DFT code, with a search for lower electronic states, 2 runs (2 to 8 atoms): 60 to 117 s each on 8 vCPUs (AMD EPYC)."]}